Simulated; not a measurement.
{"reaction": "[Zn(H₂O)₆]²⁺ + C₃H₆NO₃⁻ ⇌ [Zn(C₃H₆NO₃)(H₂O)₄]⁺ + 2 H₂O", "what": "Binding of C₃H₆NO₃⁻, to give Zn(II) with 1 × L-serinate, at a net charge of +1", "ligand": {"name": "L-serinate", "as_a_neutral_molecule": "C₃H₇NO₃", "SMILES_without_its_movable_protons,_and_with_its_donors_numbered": "[NH2:1][C@@H](C[O-:4])C([O-:2])=[O:3]"}, "about": "An equilibrium in water at 25 °C and infinite dilution, of the sort that decides what wet etches, cleans and polishes dissolve and keep in solution. A complex here has one central atom, and is given in its lowest form found, with whatever number of bound waters that has. Ions and ligands are crossed to fill series, so many of these species would really precipitate, polymerise or react further, or form too slowly to be seen, and none of that is considered.", "series": ["Binding of C₃H₆NO₃⁻, to give M(II) with 1 × L-serinate, at a net charge of +1", "Binding of L, with a charge of −1, to give Zn(II) with 1 × L, at a net charge of +1", "Binding of C₃H₆NO₃⁻, to give Zn(II) with n × L-serinate, at a net charge of +2 − n"], "method": {"solvent": "There are two models of the water, both inside a continuum. The fuller one gives each solute 12 explicit outer waters, beyond any that are bound to its centre. The other has no outer waters. The continuum has no hydrogen bonds, and hydrates small or highly charged ions too weakly, so without outer waters a reaction that neutralises charge is often too favourable by many powers of ten.", "structures": "The learned potential OrbMol-v2, with a cheap continuum and corrections from DFT, searched the number of bound waters, the donors, the protons' places, the shape and the conformation. The lowest forms were then relaxed in B3LYP-D4 by PySCF, in C-PCM water with SMD's radii, with def2-SVP on H to F, def2-TZVP on heavier atoms (less the main groups' f functions), and diffuse functions on N, chalcogens and halogens. They were ranked by their free energy in ωB97M-V, the main method, less 8 kJ/mol for each bound water, which is our estimate of its gain from outer waters. The lowest was given outer waters, as were any close second and any likely form with one or two more bound waters, which may last only among outer ones. The lowest of those was then taken, by that method and the potential's vibrations, or by DFT's own where those were in doubt. It's used in every method. The model with no outer waters uses the form from which that cluster was begun, which needn't be its own lowest. Except under its clusters, a species is described below as it is with no outer waters.", "outer_waters": "The learned potential searched about 250 arrangements of the outer waters on that form, and B3LYP-D4 relaxed the whole of the likeliest cluster in which the solute keeps its protons and ligands. Its vibrations are from one-sided differences of DFT's forces, less the potential's estimate of their anharmonic error. A solute X has the chemical potential of X(H₂O)₁₂, less that of (H₂O)₁₂ at a twelfth of the liquid's concentration. One minimum so stands for the liquid's many arrangements. Bound waters may come off as it relaxes, which leaves more than 12 outer ones, and those further ones are subtracted at water's own chemical potential. The solute's conformation isn't searched again among the waters, so it may keep an inner hydrogen bond that they would really open. A free ligand, or an ion with only water's ligands, usually has the mean of two or three independent searches. Any CCSD(T) value with outer waters is ωB97M-V's, plus what CCSD(T) changes in the reaction without them, in which each proton is for this counted as H₃O⁺ less H₂O. There is none if a species has another form among the waters.", "free_energies": "All methods share the terms for nuclear motion: a rigid rotor with B3LYP-D4's unscaled harmonic vibrations, from differences of its forces, with Grimme's free-rotor entropy for modes under about 100 cm⁻¹. Small imaginary wavenumbers, which waters' nearly free turns often give, count as real. The terms include the spin's multiplicity and the symmetry number, which for a complex and its clusters is that of its donors on the nearest ideal polyhedron, halved if it's chiral and its ligand isn't. A linear complex has the whole molecule's, if that is larger. Other forms, conformers and orbital degeneracy aren't counted. Solutes are at 1 mol/L, and water is the pure liquid.", "energies": "Final energies are single points by PySCF, in the def2-TZVPD basis with density fitting, in SMD's continuum of water at 25 °C, with SMD18's radii for Br and I and at least 2 Å for each metal. Elements past Kr have def2's scalar-relativistic core potentials, and there is no other relativity, no spin–orbit coupling and no counterpoise correction. The second continuum is C-PCM, with 1.2 times the van der Waals radii (1.32 Å for H, and at least 2.4 Å for metals) and no surface tensions. The values in a vacuum are on the same structures. There most ions with two or more negative charges don't bind their last electrons, which only the basis holds in. CCSD(T) is a composite estimate of its basis limit in a vacuum, with ωB97M-V's solvation energy added: Hartree–Fock in quadruple zeta, MP2's correlation extrapolated from triple and quadruple zeta (both by PySCF), and Psi4's DLPNO-CCSD(T) less its local MP2 in triple zeta, with its normal cut-offs, but for a tight one on pairs and looser ones on triples. The bases are jun-cc-pV(n+d)Z for H, B to F and Al to Cl, cc-pwCVnZ for the d block, and aug-cc-pwCVnZ less its highest diffuse shell for the heavier p block, with core potentials from Cu on. The d block's outer cores and the heavier p block's d shells are correlated, and other cores are frozen. On 14 small reactions of ours, the local approximation was 0.014 eV (0.6% of their mean size) from canonical CCSD(T) on average, and at most 0.04 eV (3%), and bound every complex a little too weakly.", "water": "With outer waters, a water molecule's chemical potential is the step from (H₂O)₁₂ to (H₂O)₁₃, by the means of about 16 searches of each. Without them, it's that of one molecule in the continuum, at 55.34 mol/L.", "properties": "Charges, spins and Wiberg's bond orders are of ωB97M-V's orbitals in SMD, in intrinsic atomic orbitals that are built on the free atoms' Hartree–Fock orbitals. The frontier levels are that calculation's too, where the lowest empty one is often a diffuse state, and the dipole is about the centre of mass.", "tests": "Of 464 species that were searched again with twice the starts, 13 came out over 14 kJ/mol lower with outer waters, which is 2.5 powers of ten in a constant, and 13 as much higher. The largest fall was 25 kJ/mol. Of 925 searches of outer waters on ions that had several, 1 ended over 25 kJ/mol above their middle one, or the lower of two. Such a stray is left out, but wouldn't be noticed in a complex with a ligand, which nearly always has only one. In 189 reactions with no outer waters, ωB97M-V/def2-QZVPPD was 2.9 kJ/mol from the main method on average (4.2% of their free energies' mean size). In 189 reactions with no outer waters, ωB97M-V by Psi4 was 0.9 kJ/mol from the main method on average (1.3% of their free energies' mean size).", "runs": "The runs below include those on rival forms, whose warnings needn't apply to the forms that are used."}, "results": [{"model": "with 12 outer waters", "equation": "[Zn(H₂O)₆]²⁺ + C₃H₆NO₃⁻ ⇌ [Zn(C₃H₆NO₃)(H₂O)₄]⁺ + 2 H₂O", "known_error": "Against 553 binding constants that were measured, or follow from measured constants, ωB97M-V's values with 12 outer waters were 2.5 powers of ten off on average (50% of their mean size), with a mean error of +1.8. The other methods' average misses were: PBE0-D3(BJ) 3.3, r²SCAN-D4 2.9, CCSD(T) 2.5 (on 131). Between like-charged cases that differ only in the ion or the ligand, the 2741 changes were off by 67% of their measured mean size, and 92% of the 1754 of a power of ten or more had the right sign. Within one oxidation state, the 2708 changes were off by 67% of their measured mean size, and 92% of the 1736 of a power of ten or more had the right sign. The check of ωB97M-V, whose marks were 2 powers of ten, 50% and 85%, was missed. For the 172 with a ligand that we class, like this one, as binding by two donors, the mean error was +2.3, with a standard deviation of 1.8. For the 137 with this case's charges, the mean error was +1.3, with a standard deviation of 2.0. For the 45 with this ion, the mean error was +2.7, with a standard deviation of 2.1. For the 3 with this ligand, the mean error was +3.3.", "scatter": "Independent searches of one solute's outer waters scatter by about 6 kJ/mol, which here is a standard deviation of about 1.3 in the value.", "log₁₀ K of binding": {"ωB97M-V": 7.7, "PBE0-D3(BJ)": 9.3, "r²SCAN-D4": 7.9, "CCSD(T)": 8.6}, "agreement": "The 4 methods agree in sign, and span 1.6, or 21% of ωB97M-V's value. They share the structures and the model of the water, whose errors aren't in that spread."}, {"model": "with no outer waters", "equation": "[Zn(H₂O)₆]²⁺ + C₃H₆NO₃⁻ ⇌ [Zn(C₃H₆NO₃)(H₂O)₄]⁺ + 2 H₂O", "known_error": "Against 553 binding constants that were measured, or follow from measured constants, ωB97M-V's values with no outer waters were 9.3 powers of ten off on average (185% of their mean size), with a mean error of +9.3. The other methods' average misses were: PBE0-D3(BJ) 10.0, r²SCAN-D4 10.1, LC-ωPBE-D3(BJ) 10.4, CCSD(T) 9.1 (on 188). Between like-charged cases that differ only in the ion or the ligand, the 2741 changes were off by 121% of their measured mean size, and 93% of the 1754 of a power of ten or more had the right sign. Within one oxidation state, the 2708 changes were off by 120% of their measured mean size, and 93% of the 1736 of a power of ten or more had the right sign. The check of ωB97M-V, whose marks were 2 powers of ten, 50% and 85%, was missed. For the 172 with a ligand that we class, like this one, as binding by two donors, the mean error was +9.8, with a standard deviation of 4.6. For the 137 with this case's charges, the mean error was +7.7, with a standard deviation of 4.2. For the 45 with this ion, the mean error was +8.0, with a standard deviation of 5.3. For the 3 with this ligand, the mean error was +8.5.", "log₁₀ K of binding": {"ωB97M-V": 12.0, "PBE0-D3(BJ)": 12.8, "r²SCAN-D4": 12.1, "LC-ωPBE-D3(BJ)": 13.3, "CCSD(T)": 12.9}, "agreement": "The 5 methods agree in sign, and span 1.3, or 11% of ωB97M-V's value. They share the structures and the model of the water, whose errors aren't in that spread.", "in_another_continuum": {"ωB97M-V in C-PCM": 15.3}}], "free_energy's_parts_kJ_per_mol": {"ωB97M-V energy in a vacuum": -804.2, "ωB97M-V SMD solvation": 733.7, "B3LYP-D4 nuclear motion, with spin and symmetry": 1.9, "total with no outer waters": -68.6, "ωB97M-V change to the model with outer waters": 24.8, "total with 12 outer waters": -43.8}, "species": [{"species": "[Zn(H₂O)₆]²⁺", "spin": "singlet", "coordination_number": 6, "shape": "octahedral", "bonds_to_the_centre": [{"donor": "H₂O", "B3LYP-D4_lengths_Å": [2.12, 2.12, 2.121, 2.125, 2.128, 2.128], "ωB97M-V_bond_orders": [0.11, 0.11, 0.11, 0.11, 0.11, 0.11]}], "ωB97M-V_charges_e": {"Zn": 1.58, "H₂O, on average": 0.07}, "most_positive_proton": {"on": "O", "ωB97M-V_charge_e": 0.436, "B3LYP-D4_bond_length_Å": 0.971}, "ωB97M-V_levels_eV": {"highest filled": -12.048, "lowest empty": 0.319}, "ωB97M-V_dipole_D": 6.14, "ωB97M-V_SMD_solvation_energy_kJ_per_mol": -912.2, "CCSD_T1_diagnostic": 0.0096, "B3LYP-D4_zero_point_energy_kJ_per_mol": 382.4, "B3LYP-D4_symmetric_stretch_of_the_bonds_to_the_centre_cm⁻¹": 347, "symmetry_number": 24, "searched": {"relaxations by the learned potential": 264, "constitutions ranked by DFT": 9, "forms that DFT began to relax": 6}, "other_forms": [{"form": "[Zn(H₂O)₅]²⁺", "spin": "singlet", "shape": "trigonal bipyramidal", "donors": {"H₂O": 5}, "free_energy_above_it_with_no_outer_waters_kJ_per_mol": {"ωB97M-V": 15.4, "PBE0-D3(BJ)": 12.4, "r²SCAN-D4": 18.5, "LC-ωPBE-D3(BJ)": 10.0}}], "its_clusters_with_outer_waters": [{"hydrogen_bonds_given_to_the_outer_waters": 12, "hydrogen_bonds_taken_from_them": 5, "ωB97M-V_charge_on_them_e": 0.56, "B3LYP-D4_bonds_to_the_centre_Å": {"H₂O": [2.102, 2.126, 2.15, 2.161, 2.169, 2.171]}, "ωB97M-V_chemical_potential_less_that_with_no_outer_waters_kJ_per_mol": -14.2}, {"hydrogen_bonds_given_to_the_outer_waters": 12, "hydrogen_bonds_taken_from_them": 5, "ωB97M-V_charge_on_them_e": 0.54, "B3LYP-D4_bonds_to_the_centre_Å": {"H₂O": [2.125, 2.137, 2.139, 2.141, 2.162, 2.184]}, "ωB97M-V_chemical_potential_less_that_with_no_outer_waters_kJ_per_mol": -15.3}, {"hydrogen_bonds_given_to_the_outer_waters": 11, "hydrogen_bonds_taken_from_them": 4, "ωB97M-V_charge_on_them_e": 0.56, "B3LYP-D4_bonds_to_the_centre_Å": {"H₂O": [2.119, 2.123, 2.126, 2.138, 2.162, 2.198]}, "ωB97M-V_chemical_potential_less_that_with_no_outer_waters_kJ_per_mol": -17.9}]}, {"species": "C₃H₆NO₃⁻", "spin": "singlet", "the_ligands'_movable_protons_are_on": {"alcohol O": 1}, "most_positive_proton": {"on": "O", "ωB97M-V_charge_e": 0.382, "B3LYP-D4_bond_length_Å": 0.977}, "ωB97M-V_most_negative_donor's_charge_e": -0.78, "ωB97M-V_levels_eV": {"highest filled": -9.376, "lowest empty": 1.134}, "ωB97M-V_dipole_D": 9.94, "ωB97M-V_SMD_solvation_energy_kJ_per_mol": -302.2, "CCSD_T1_diagnostic": 0.0147, "B3LYP-D4_zero_point_energy_kJ_per_mol": 261.7, "symmetry_number": 1, "searched": {"relaxations by the learned potential": 352, "constitutions ranked by DFT": 6, "forms that DFT began to relax": 11}, "its_clusters_with_outer_waters": [{"hydrogen_bonds_given_to_the_outer_waters": 1, "hydrogen_bonds_taken_from_them": 7, "ωB97M-V_charge_on_them_e": -0.46, "ωB97M-V_chemical_potential_less_that_with_no_outer_waters_kJ_per_mol": -17.2}, {"hydrogen_bonds_given_to_the_outer_waters": 2, "hydrogen_bonds_taken_from_them": 6, "ωB97M-V_charge_on_them_e": -0.38, "ωB97M-V_chemical_potential_less_that_with_no_outer_waters_kJ_per_mol": -5.8}, {"hydrogen_bonds_given_to_the_outer_waters": 2, "hydrogen_bonds_taken_from_them": 7, "ωB97M-V_charge_on_them_e": -0.45, "ωB97M-V_chemical_potential_less_that_with_no_outer_waters_kJ_per_mol": -11.1}]}, {"species": "[Zn(C₃H₆NO₃)(H₂O)₄]⁺", "spin": "singlet", "coordination_number": 6, "shape": "octahedral", "opposite_each_other": ["H₂O and H₂O", "H₂O and amine N of C₃H₆NO₃", "H₂O and carboxyl O of C₃H₆NO₃"], "bonds_to_the_centre": [{"donor": "carboxyl O of C₃H₆NO₃", "B3LYP-D4_lengths_Å": [2.07], "ωB97M-V_bond_orders": [0.13]}, {"donor": "amine N of C₃H₆NO₃", "B3LYP-D4_lengths_Å": [2.12], "ωB97M-V_bond_orders": [0.15]}, {"donor": "H₂O", "B3LYP-D4_lengths_Å": [2.147, 2.148, 2.159, 2.204], "ωB97M-V_bond_orders": [0.1, 0.11, 0.1, 0.09]}], "ωB97M-V_charges_e": {"Zn": 1.55, "C₃H₆NO₃": -0.73, "H₂O, on average": 0.04}, "the_ligands'_movable_protons_are_on": {"alcohol O": 1}, "most_positive_proton": {"on": "O", "ωB97M-V_charge_e": 0.433, "B3LYP-D4_bond_length_Å": 0.971}, "ωB97M-V_levels_eV": {"highest filled": -9.924, "lowest empty": 0.43}, "ωB97M-V_dipole_D": 18.08, "ωB97M-V_SMD_solvation_energy_kJ_per_mol": -419.1, "CCSD_T1_diagnostic": 0.0122, "B3LYP-D4_zero_point_energy_kJ_per_mol": 529.1, "symmetry_number": 1, "searched": {"relaxations by the learned potential": 220, "constitutions ranked by DFT": 32, "forms that DFT began to relax": 9}, "other_forms": [{"form": "[Zn(C₃H₆NO₃)(H₂O)₃]⁺", "spin": "singlet", "shape": "square pyramidal", "donors": {"amine N of C₃H₆NO₃": 1, "carboxyl O of C₃H₆NO₃": 1, "H₂O": 3}, "the_ligands'_movable_protons_are_on": {"alcohol O": 1}, "free_energy_above_it_with_no_outer_waters_kJ_per_mol": {"ωB97M-V": 4.3, "PBE0-D3(BJ)": 0.6, "r²SCAN-D4": 6.0, "LC-ωPBE-D3(BJ)": -1.5}}], "B3LYP-D4_harmonic_wavenumbers_cm⁻¹": "44 60 73 79 90 103 108 112 116 121 132 146 165 187 198 218 243 255 274 284 292 322 332 361 390 411 418 452 478 498 540 545 554 584 639 676 819 855 896 919 1000 1047 1067 1136 1169 1234 1267 1322 1366 1403 1439 1468 1578 1582 1586 1594 1608 1627 3044 3089 3107 3350 3491 3559 3750 3751 3753 3795 3804 3825 3827 3829", "B3LYP-D4_atoms_Å": "Zn 0.000 0.000 0.000; N -0.730 0.612 1.894; C 0.207 1.581 2.506; C 1.026 0.964 3.636; O 1.941 -0.004 3.112; C 1.144 2.212 1.445; O 1.195 1.665 0.293; O 1.805 3.210 1.784; H -1.632 1.062 1.729; H -0.916 -0.169 2.527; H -0.355 2.412 2.959; H 1.581 1.764 4.149; H 0.342 0.491 4.361; O 1.446 -1.365 0.842; O -1.590 1.143 -1.011; O -1.280 -1.678 -0.396; O 0.912 -0.326 -1.918; H 2.415 -0.428 3.843; H 1.672 -0.988 1.730; H 1.098 -2.253 1.013; H -1.689 0.931 -1.953; H -1.415 2.098 -0.986; H -2.226 -1.470 -0.321; H -1.140 -2.445 0.183; H 1.199 0.494 -2.353; H 0.331 -0.765 -2.560", "its_clusters_with_outer_waters": [{"hydrogen_bonds_given_to_the_outer_waters": 9, "hydrogen_bonds_taken_from_them": 5, "ωB97M-V_charge_on_them_e": 0.23, "B3LYP-D4_bonds_to_the_centre_Å": {"carboxyl O of C₃H₆NO₃": [2.112], "amine N of C₃H₆NO₃": [2.138], "H₂O": [2.123, 2.143, 2.182, 2.182]}, "ωB97M-V_chemical_potential_less_that_with_no_outer_waters_kJ_per_mol": -20.5}], "the_first_cluster's_B3LYP-D4_atoms_Å": "Zn 0.000 0.000 0.000; N -0.452 0.601 2.002; C 0.447 1.678 2.461; C 1.452 1.210 3.517; O 2.375 0.253 2.999; C 1.176 2.351 1.281; O 1.123 1.783 0.140; O 1.783 3.417 1.513; H -1.416 0.944 1.999; H -0.423 -0.198 2.638; H -0.140 2.477 2.940; H 2.000 2.092 3.886; H 0.896 0.774 4.361; O 1.550 -1.234 0.913; O -1.665 1.092 -0.891; O -1.231 -1.729 -0.033; O 0.808 -0.484 -1.925; H 2.420 -0.511 3.629; H 2.025 -0.684 1.585; H 2.197 -1.650 0.309; H -2.267 0.459 -1.349; H -1.436 1.785 -1.564; H -1.934 -1.654 -0.716; H -0.733 -2.563 -0.235; H 1.343 0.189 -2.421; H 0.134 -0.792 -2.581; O 0.421 -2.909 2.809; H 0.767 -2.396 2.042; H 0.479 -3.838 2.538; O 2.218 -1.906 4.615; H 3.017 -2.453 4.646; H 1.591 -2.394 4.023; O 2.776 5.167 -0.338; H 2.430 4.545 0.354; H 2.348 6.016 -0.151; O 2.155 1.264 -3.518; H 2.104 2.130 -3.038; H 3.090 1.118 -3.728; O 1.503 3.360 -1.991; H 1.962 4.151 -1.630; H 1.400 2.775 -1.193; O -2.962 -1.010 -2.051; H -3.876 -1.168 -2.327; H -2.390 -1.104 -2.853; O 0.228 -3.974 -0.533; H -0.121 -4.520 -1.254; H 1.079 -3.611 -0.872; O -0.301 1.312 -4.888; H 0.639 1.273 -4.607; H -0.693 1.937 -4.237; O 2.466 -2.559 -1.302; H 1.958 -1.818 -1.714; H 3.214 -2.747 -1.888; O -2.965 2.240 1.268; H -2.585 1.859 0.443; H -3.872 1.902 1.304; O -1.047 2.962 -2.763; H -1.620 3.742 -2.791; H -0.144 3.288 -2.508; O -1.006 -1.083 -3.888; H -0.823 -1.794 -4.520; H -0.811 -0.226 -4.362"}], "run_times": ["a search by a learned potential (OrbMol-v2, with a cheap continuum), with single points by B3LYP-D4 in C-PCM water in PySCF, 3 runs (3 to 22 atoms): 18 to 226 s each on 8 vCPUs (AMD EPYC).", "relaxation of the likeliest forms by B3LYP-D4 in C-PCM water, in PySCF, 2 runs (19 to 29 atoms): 412 to 992 s each on 8 vCPUs (AMD EPYC).", "a search by a learned potential (OrbMol-v2, with a cheap continuum), with single points and forces by B3LYP-D4 in C-PCM water in PySCF, 2 runs (13 to 19 atoms): 164 to 180 s each on 8 vCPUs (AMD EPYC).", "relaxation of the likeliest forms by B3LYP-D4 in C-PCM water, in PySCF, 3 runs (3 to 13 atoms): 17 to 262 s each on 4 vCPUs (AMD EPYC).", "vibrations by B3LYP-D4 in C-PCM water, in PySCF, 2 runs (3 to 13 atoms): 5 to 291 s each on 4 vCPUs (AMD EPYC).", "def2-TZVPD single points in PySCF, in four functionals in SMD water, and in ωB97M-V also in C-PCM and a vacuum, 11 runs (3 to 26 atoms): 11 to 1,306 s each on 4 vCPUs (AMD EPYC).", "vibrations by B3LYP-D4 in C-PCM water, in PySCF, 4 runs (16 to 26 atoms): 155 to 999 s each on 16 vCPUs (AMD EPYC, Intel Xeon).", "a search of outer waters by a learned potential (OrbMol-v2, with a cheap continuum), 7 runs (49 to 62 atoms): 512 to 1,839 s each on 32 vCPUs (AMD EPYC, Intel Xeon).", "relaxation with outer waters by B3LYP-D4 in C-PCM water, in PySCF, 7 runs (49 to 62 atoms): 456 to 890 s each on 16 vCPUs (AMD EPYC).", "vibrations with outer waters by B3LYP-D4 in C-PCM water, in PySCF, 15 runs (49 to 62 atoms): 897 to 3,312 s each on 32 vCPUs (AMD EPYC, Intel Xeon).", "def2-TZVPD single points in PySCF, in three functionals in SMD water, 6 runs (49 to 55 atoms): 690 to 1,275 s each on 16 vCPUs (AMD EPYC, Intel Xeon).", "a search by a learned potential (OrbMol-v2, with a cheap continuum), with single points and forces by B3LYP-D4 in C-PCM water in PySCF (29 atoms): 699 s on 16 vCPUs (AMD EPYC).", "def2-TZVPD single points in PySCF, in four functionals in SMD water, and in ωB97M-V also in C-PCM and a vacuum (29 atoms): 795 s on 8 vCPUs (AMD EPYC).", "def2-TZVPD single points in PySCF, in three functionals in SMD water (62 atoms): 1,221 s on 32 vCPUs (AMD EPYC)."]}